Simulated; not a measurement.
{"formula": "LaNi2P2", "space_group": "I4/mmm", "property": "optical response and colour of a metal", "method": {"name": "r²SCAN", "program": "dft", "known_error": "In our tests on 21 metals, its reflectance near 633 nm missed the measured one by 4 percentage points in the median, but by 19 to 28 in copper, TiN and AuAl₂, and in an earlier test by 38 in VN."}, "notes": ["The spectrum is that of independent particles, without local fields or spin–orbit coupling. The free electrons' damping isn't calculated, but taken as 0.1 eV. The transitions between bands are smeared by 0.1 eV, and their lifetimes, which would smooth peaks and dips, are left out.", "A reflectance is a flat surface's at normal incidence, and the colour is that of its mirror reflection in daylight. They and ε are means over polarisations. The film is free-standing and has that mean ε, and the sunlight is AM1.5G. The sphere is far smaller than the wavelength, and a value for a range is a mean over photon energy. The dip is the lowest clear local minimum from 390 to 750 nm, and its place is only rough.", "r²SCAN misplaces the f levels of La, so the transitions from or to them are unreliable.", "The lowest plasmon is taken as the first energy at which ε₁ rises through zero with an ε₂ under 2, or under 5 if that zero is sharp. The strongest peak of energy loss can lie far higher. Over 8 eV ε₁ often grazes zero, so the plasmon can be many eV wide, and another zero could have counted. Its energy hasn't been tested against measurement."], "caution": "The crystal's structure or ground state is in some doubt; see the notes after the results.", "structure": {"cell": {"a": 3.902, "c": 10.529}, "sites": [["La", "2a", 0, 0, 0], ["Ni", "4d", 0, 0.5, 0.25], ["P", "4e", 0, 0, 0.3559]], "relaxed_in": "r²SCAN", "starting_structure": "a measured one from the Crystallography Open Database"}, "values": {"unscreened_plasma_energy_of_free_electrons_eV": 4.44, "least_unscreened_plasma_energy_over_polarisations_eV": 4.31, "polarisation_of_plasmon_and_onset": "none, as they are those of the mean ε", "lowest_plasmon_eV": 16.41, "interband_onset_eV": null, "reflectance_percent": {"450 nm": 43, "550 nm": 38, "633 nm": 50, "650 nm": 51}, "permittivity_at_633_nm": {"ε1": 0.34, "ε2": 9.0}, "dip_in_reflectance": {"wavelength_nm": 530, "reflectance_percent": 37}, "interband_ε2": {"0.5 eV": 78, "0.75 eV": 44, "1 eV": 30, "1.25 eV": 15, "1.5 eV": 11, "2 eV": 8.9, "3 eV": 9.7, "5 eV": 8.9}, "colour_CIELAB": {"L*": 71, "a*": 9, "b*": -1, "C*": 9}, "sunlight_absorbed_by_an_opaque_piece_percent": 43, "daylight_through_a_10_nm_film_percent": 40, "width_of_hyperbolic_range_eV": 0.0, "absorption_of_a_small_sphere_in_water_um2_per_um3": {"400 to 700 nm": 22, "700 to 1350 nm": 7.2}, "mean_interband_ε2_from_800_to_2500_nm": 32}, "ground_state": {"method": "r²SCAN", "program": "dft", "energy_above_hull_meV_per_atom": 14, "magnetic_order": "none"}, "notes_on_the_results": {"notes": ["The free electrons' plasma energy is 4.44 eV (4.3 across c and 4.7 along c). The mean ε₁ first rises through zero at 1.94 eV, but with an ε₂ of 9.0 that is too damped to count as a plasmon. The lowest zero that is sharp, or has little loss, is the plasmon at 16.41 eV.", "Up to 8 eV, the mean ε₂ of the transitions between bands has local peaks of 82 at 0.4 eV, 14 at 2.6 eV, 9.9 at 4.6 eV and 11 at 6.8 eV. It is already over 1 at 0.3 eV, the lowest energy that is looked at, so no onset is given. A clear window, in which it stays under 1 just above the plasmon, is looked for only where the plasmon lies under 5 eV.", "At 633 nm, by axis, ε is 3.7 + 12i across c and −6.3 + 3.8i along c. Depending on the polarisation, it reflects 40% across c and 70% along c, a contrast of 30 points.", "Between 0.5 and 5 eV, a small sphere of it in water absorbs with its most prominent peak at 2.10 eV, where its cross-section for each volume is 30 μm² per μm³ and ε is −3.4 + 3.5i for the polarisation that absorbs most. By 5 eV that cross-section has risen further, to 47. The sphere's plasmon needs ε₁ near −3.5 and a small ε₂.", "From 5.61 eV to 6.89 eV, ε₁ is negative for one polarisation and positive for another, and that is the widest of several such stretches. But to count as hyperbolic it has to be larger in size than ε₂ in both, and no such range is 0.05 eV wide. Within that stretch it comes nearest at 6.77 eV, where ε is 3.0 + 12i across c and −2.2 + 8.7i along c.", "The remaining notes are on the crystal's structure and ground state.", "Its cell's c ends 9% longer than in the measured structure from which it began, which is beyond the usual error."]}, "run_times": {"this_property": ["r²SCAN single point with independent-particle optics (5 atoms, 800 k-points, 47 empty bands): 7.7 min on 4 vCPUs (Intel Xeon)."]}}